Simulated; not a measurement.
{"formula": "Sr2InAlS5", "space_group": "Cmc2_1", "property": "Seebeck coefficient against doping and temperature", "of": {"carriers": "holes"}, "method": {"name": "Boltzmann equation at a constant relaxation time, on HSE06's bands with spin–orbit coupling, as our own script fitted them to its levels and r²SCAN's", "program": "The DFT code and BoltzTraP2 26.3.1", "known_error": "In our only tests with gaps over 1 eV in r²SCAN, on three oxides and TiCoSb, whose gaps reach 2.2 eV, it fell short of all 14 measured coefficients, typically by a third. Our checks add no k-points between the lines that a note describes, so a value can occasionally be off by several times what they show, above all where many bands cross near an edge, as in a supercell."}, "notes": ["Each mass is that of one parabolic band with as many holes and the same conductivity or Seebeck coefficient.", "The values without an axis are for grains of all orientations side by side.", "While one sign of carrier conducts, the coefficient depends on how the relaxation time changes with energy, and not on its length. The second set of values has scattering in proportion to the density of states, which in doped crystals missed measurements by more, nearly always falling short, and sometimes had the wrong sign.", "Doping only moves the Fermi level in the static crystal's bands, which is crude at 10²¹ per cm³. Phonon drag and polarons are left out, and whether the crystal can be so doped or so heated isn't calculated.", "The remaining notes are on the crystal's structure and ground state.", "The gap in r²SCAN is typically 20 to 30% too narrow, by our tests."], "caution": "Some of these results are doubtful; see the notes after them.", "values": {"net_doping_per_cm3": [1e+18, 1e+19, 1e+20, 1e+21], "seebeck_coefficient_microvolt_per_K": {"300 K": [672, 475, 286, 126], "600 K": [774, 576, 378, 190], "900 K": [820, 622, 424, 229]}, "seebeck_coefficient_with_scattering_by_density_of_states_microvolt_per_K": {"300 K": [562, 365, 180, 73], "600 K": [698, 500, 306, 140], "900 K": [766, 568, 371, 187]}, "seebeck_coefficient_by_axis_microvolt_per_K": {"a": {"300 K": [658, 462, 276, 138], "600 K": [792, 594, 398, 214], "900 K": [844, 646, 448, 254]}, "b": {"300 K": [643, 445, 253, 93], "600 K": [753, 555, 358, 179], "900 K": [821, 623, 426, 238]}, "c": {"300 K": [697, 499, 306, 124], "600 K": [763, 564, 366, 168], "900 K": [792, 593, 395, 195]}}, "conductivity_over_relaxation_time_1e18_per_ohm_m_s": {"300 K": [0.01, 0.1, 0.96, 7.9], "600 K": [0.0075, 0.075, 0.74, 6.8], "900 K": [0.0063, 0.063, 0.63, 5.9]}, "conductivity_over_relaxation_time_by_axis_1e18_per_ohm_m_s": {"a": {"300 K": [0.012, 0.12, 1.2, 8.9], "600 K": [0.0095, 0.095, 0.94, 8.9], "900 K": [0.0089, 0.089, 0.89, 8.7]}, "b": {"300 K": [0.0049, 0.048, 0.45, 2.9], "600 K": [0.0029, 0.028, 0.28, 2.3], "900 K": [0.0023, 0.023, 0.23, 2.1]}, "c": {"300 K": [0.013, 0.13, 1.3, 12], "600 K": [0.01, 0.1, 0.99, 9.0], "900 K": [0.0077, 0.077, 0.77, 7.0]}}, "fermi_level_below_the_valence_band_top_eV": {"300 K": [-0.13, -0.07, -0.01, 0.07], "600 K": [-0.33, -0.21, -0.09, 0.04], "900 K": [-0.56, -0.38, -0.2, -0.01]}, "conductivity_mass_in_electron_masses": {"300 K": [2.8, 2.8, 2.9, 3.6], "600 K": [3.8, 3.8, 3.8, 4.2], "900 K": [4.5, 4.5, 4.5, 4.7]}, "seebeck_mass_in_electron_masses": {"300 K": [4.0, 4.0, 4.2, 4.8], "600 K": [4.4, 4.4, 4.4, 4.4], "900 K": [4.2, 4.2, 4.2, 4.1]}, "highest_power_factor_over_relaxation_time_1e10_W_per_m_K2_s": {"300 K": 13, "600 K": 24, "900 K": 31}, "doping_at_that_power_factor_per_cm3": {"300 K": 7e+20, "600 K": 1e+21, "900 K": 1e+21}, "seebeck_coefficient_at_that_power_factor_microvolt_per_K": {"300 K": 148, "600 K": 190, "900 K": 229}, "gap_of_these_bands_eV": 3.01}, "structure": {"cell": {"a": 3.877, "b": 17.774, "c": 12.196}, "sites": [["Sr", "4a", 0, 0.1128, 0], ["Sr", "4a", 0, 0.1242, 0.3657], ["In", "4a", 0, 0.2164, 0.6502], ["Al", "4a", 0, 0.4386, 0.2406], ["S", "4a", 0, 0.0476, 0.6396], ["S", "4a", 0, 0.2865, 0.0078], ["S", "4a", 0, 0.3161, 0.2968], ["S", "4a", 0, 0.3557, 0.6791], ["S", "4a", 0, 0.4984, 0.3992]], "relaxed_in": "r²SCAN", "starting_structure": "a calculated one from the Alexandria database"}, "ground_state": {"method": "r²SCAN", "program": "dft", "energy_above_hull_meV_per_atom": 23, "magnetic_order": "none"}, "notes_on_the_results": {"notes": ["The bands are r²SCAN's, corrected by a fit to HSE06's own levels at 36 k-points. Near the edges the fit misses a point that is left out of it by about 6 meV, on average.", "The bands have a gap of 3.01 eV, against a gap of 2.47 eV in r²SCAN with spin–orbit coupling.", "The sums count the calculated bands' states within 1.2 eV of the band edges, with BoltzTraP2's limit on the Fermi function's argument (fd._FD_XMAX) set to 60. For the second set, our script finds the mean squared velocity at each energy in bins of 0.005 meV, on up to eight randomly shifted k-meshes.", "BoltzTraP2 interpolated the bands from 350 k-points that symmetry leaves distinct, and misses further points near the edges by about 2 meV. The crystal's lattice planes lie up to 12.2 Å apart, so each k-point near a band edge was put on a line of 12 across the zone, at right angles to those planes. As a check, the sums were repeated with lines of half as many, and with a Fourier series that is smoother from one line to the next, each time with other random shifts. That changes the given tables of Seebeck coefficients and conductivities by 3% or less, with a coefficient's size taken as at least 86 μV/K and at most 500.", "The highest power factor is sought among the dopings of 10¹⁷ to 10²¹ per cm³ that give the coefficient the carriers' own sign, and leave the Fermi level within 0.5 eV of the gap. At 600 and 900 K it is still rising at one of those limits."]}, "run_times": {"this_property": ["r²SCAN+SOC single point with band energies, 6 runs (18 atoms, 24 k-points): from 11 s (bands at 4 k-points) to 2.2 min (bands at 57 k-points) on 16 vCPUs, summing to 5.0 min.", "Gaussian-process model of a hybrid's correction to the bands, 3 runs: 2 to 3 s each on 4 vCPUs (AMD EPYC), summing to 7 s.", "HSE06+SOC single point with band energies, 2 runs (18 atoms, 10 k-points, light settings): 5.0 min (bands at 12 k-points) and 12 min (bands at 18 k-points) on 16 vCPUs (Intel Xeon).", "r²SCAN+SOC single point with band energies, 2 runs (18 atoms, 24 k-points, bands at 108 k-points): 3.1 to 3.9 min each on 16 vCPUs (Intel Xeon).", "BoltzTraP2, band interpolation and Boltzmann transport, 3 runs (18 atoms, 34 bands): from 22 s (236 irreducible k-points) to 30 s (350 irreducible k-points) on 4 vCPUs (AMD EPYC), summing to 76 s.", "Together these used 8.0 vCPU-hours."]}}